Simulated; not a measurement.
{"formula": "GeNF", "space_group": "Cmc2_1", "property": "orbital make-up of the electronic states", "method": {"name": "r²SCAN+rVV10, with Löwdin's projections of the states", "program": "our DFT code", "known_error": "In our tests on 61 crystals, our DFT code and VASP agreed within 0.05 eV on a centre and 1 point on a share nine times in ten, but another choice of orbitals often changes a share by 10 to 60% of itself, and typically moves a centre by 0.1 eV, or by 0.3 for an early metal's d and 0.7 for a metal's p."}, "notes": ["Our DFT code projects the states on free atoms' orbitals, made orthogonal by Löwdin's method, and our own script averages over energy, so counts and shares are approximate.", "A shell's centre is the mean energy of the middle 80% of its filled states, over all its element's atoms, and its marks are the means around their 10% and 90% points. Its count includes its share of the bonds, so a formally empty shell has one too.", "What a shell has below the lowest energy that is counted, as in the 2s bands of N, O and F, is left out, so its count can be short.", "Energies are from the valence-band top, and states are counted down to −12 eV, or −17 for Ge 4s. A shell may have gaps between its marks, so its centre is a mean and needn't be a level. Weight in a distant band can pull a mark far out, and the centre too.", "The shares of the highest filled and the lowest empty state are means over any states that are degenerate with them. Those within 0.3 eV can differ, since a flatter band nearby can outweigh that state.", "The rest of the states lies in shells that aren't named, such as most elements' outer s, or in no orbital, as between the atoms.", "The remaining notes are on the crystal's structure and ground state.", "The gap in r²SCAN+rVV10 is typically 20 to 30% too narrow, by our tests."], "caution": "The crystal's structure or ground state is in some doubt; see the notes after the results.", "values": {"filled_shells": {"Ge 4s": {"electrons_per_atom": 0.8, "centre_eV": -10.01, "lower_mark_eV": -16.3, "upper_mark_eV": -5.7}, "Ge 4p": {"electrons_per_atom": 1.1, "centre_eV": -4.55, "lower_mark_eV": -7.0, "upper_mark_eV": -2.1}, "N 2p": {"electrons_per_atom": 4.4, "centre_eV": -3.05, "lower_mark_eV": -7.7, "upper_mark_eV": -0.4}, "F 2p": {"electrons_per_atom": 5.6, "centre_eV": -3.51, "lower_mark_eV": -5.6, "upper_mark_eV": -2.0}}, "shares_within_0.3_eV_of_the_valence_band_top_percent": {"N 2p": 91, "F 2p": 5, "Ge 4p": 2, "the rest": 2}, "shares_within_0.3_eV_of_the_conduction_band_bottom_percent": {"Ge 4s": 54, "F 2p": 6, "N 2p": 3, "Ge 4p": 2, "the rest": 35}, "shares_of_the_highest_filled_state_percent": {"N 2p": 92, "F 2p": 4, "Ge 4p": 1, "the rest": 3}, "shares_of_the_lowest_empty_state_percent": {"Ge 4s": 57, "F 2p": 6, "N 2p": 1, "the rest": 36}}, "structure": {"cell": {"a": 3.056, "b": 9.644, "c": 5.147}, "sites": [["Ge", "4a", 0, 0.1917, 0], ["N", "4a", 0, 0.2692, 0.3258], ["F", "4a", 0, 0.0159, 0.0668]], "relaxed_in": "r²SCAN+rVV10", "starting_structure": "a calculated one from the Alexandria database"}, "ground_state": {"method": "r²SCAN+rVV10", "program": "our DFT code", "energy_above_hull_meV_per_atom": 29, "magnetic_order": "none"}, "notes_on_the_results": {"notes": ["The remaining notes are on the crystal's structure and ground state.", "The crystal lies 29 meV per atom above another structure of this formula, one from our own calculations in space group Pca2_1."]}, "run_times": {"this_property": ["Our DFT code, r²SCAN+rVV10 single point with density of states (6 atoms, 405 k-points, 3,971-point k-mesh for the density of states): 18 s on 16 vCPUs (AMD EPYC)."]}}